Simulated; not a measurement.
{"material": "amorphous Mg₁O₀.₇₃N₀.₁₈ on GaN", "family": "amorphous insulators on GaN and silicon carbide", "design": {"channel": "GaN", "host": "Mg", "guest": null, "share": 0.3, "nitrogen": 0.2}, "what": "one cell of amorphous Mg₁O₀.₇₃N₀.₁₈", "formula": "Mg71N12O53", "method": "Quenched from the melt with the learned potential PET-MAD, which also gave the vibrations, and relaxed with its cell in r²SCAN (our DFT code). The gap with vibrations is from one snapshot, so its difference from the gap at rest is noisy. A gap is at Γ. It passes over one filled level for every 20 anions, and up to as many empty ones that are spread over fewer than ten atoms. The optical permittivity is from r²SCAN in VASP.", "check_against_measurements": {"summary": "Barriers for holes were compared with 18 photoemission values from three groups, mostly of simple oxides on GaN. A change of insulator within one group's values was 0.63 eV off, against 1.03 eV for predicting no change, but among the metal oxides alone it was hardly better than predicting no change. Barriers for electrons failed the same check (1.6 eV off, no better than no change), and oxynitrides, the interface's own dipole and the other properties are unchecked.", "properties": {"barrier for holes": {"bar": "missed, with an error in a change of 0.63 eV, where 0.5 was allowed and predicting no change gives 1.03", "least_change_taken_as_resolved": "0.65 eV"}}, "failed": {"barrier for electrons": "an error in a change of 1.63 eV, against a bar of 0.50 and 1.60 for predicting no change"}}, "known_limit": "Against 12 measured cases on GaN and SiC, ten of this method's conduction edges were within about 0.8 eV, as often high as low. MgO's was about 3 eV too low, and that of an oxide of Al and Ti 1.5 eV too high. So a change in the barrier for electrons between insulators was no better than predicting none.", "caveats": ["By our own rule, a cell is partly crystallised if its cations' strongest Bragg peak is over half a perfect crystal's. Glassy ones have 0.15 to 0.4 of it, and some lie between.", "The hybrid's gaps of these glasses can miss those of real films by about 2 eV either way. Silica's is 9.9 eV against a measured 8.9 (Afanas'ev and Stesmans, 2000), and MgO's barriers on GaN are 2.3 eV for holes and 0.1 for electrons, against a measured 1.2 and 2.8 (Supardan and colleagues, 2019)."], "quench_ps": 14.4, "partly_crystallised": false, "density_g_cm3": 2.835, "optical_permittivity_zz": 3.345, "gap_ev": {"r2scan": 2.144, "hse06": 2.887, "dielectric_dependent_pbe0": 3.996, "dielectric_dependent_pbe0_with_vibrations": 3.773}, "cations": {"Mg": {"anions_around": 4.366, "median_bond_angstrom": 2.037}}, "largest_force_left_ev_angstrom": 0.018, "structure_from_learned_potential": {"lattice_angstrom": [[11.724, 0.0, 0.0], [0.0, 11.724, 0.0], [0.0, 0.0, 11.724]], "sites_fractional": [["O", 0.4367, 0.3183, 0.0034], ["O", 0.0426, 0.9622, 0.985], ["O", 0.2202, 0.3436, 0.6247], ["Mg", 0.888, 0.5591, 0.0398], ["O", 0.1929, 0.5149, 0.144], ["Mg", 0.3343, 0.7184, 0.9356], ["Mg", 0.1382, 0.0514, 0.8847], ["O", 0.5875, 0.4339, 0.5995], ["O", 0.6769, 0.3151, 0.8529], ["Mg", 0.3436, 0.7406, 0.6467], ["Mg", 0.9064, 0.4909, 0.3538], ["Mg", 0.0501, 0.2912, 0.9539], ["Mg", 0.0103, 0.1862, 0.6851], ["O", 0.6539, 0.2216, 0.1066], ["Mg", 0.9328, 0.7294, 0.1862], ["Mg", 0.3876, 0.9539, 0.964], ["O", 0.133, 0.2897, 0.1278], ["Mg", 0.183, 0.5447, 0.9784], ["Mg", 0.2089, 0.3229, 0.7925], ["Mg", 0.3595, 0.5601, 0.187], ["Mg", 0.3731, 0.1532, 0.8645], ["O", 0.1656, 0.708, 0.9093], ["Mg", 0.8083, 0.2127, 0.8729], ["O", 0.7473, 0.4693, 0.0649], ["Mg", 0.4176, 0.4674, 0.9206], ["Mg", 0.4075, 0.9685, 0.4627], ["O", 0.0417, 0.3273, 0.7764], ["O", 0.5304, 0.4895, 0.2014], ["Mg", 0.2705, 0.8335, 0.2523], ["O", 0.0628, 0.9586, 0.4849], ["O", 0.0185, 0.4637, 0.9836], ["O", 0.3898, 0.5955, 0.0298], ["Mg", 0.6961, 0.4656, 0.2373], ["N", 0.478, 0.8168, 0.9329], ["Mg", 0.2372, 0.3582, 0.2488], ["O", 0.5283, 0.9683, 0.1685], ["Mg", 0.1253, 0.6074, 0.5037], ["Mg", 0.0424, 0.8579, 0.343], ["Mg", 0.8044, 0.3094, 0.088], ["Mg", 0.4809, 0.4415, 0.3733], ["Mg", 0.0209, 0.293, 0.3835], ["Mg", 0.3803, 0.0392, 0.1985], ["Mg", 0.9977, 0.4833, 0.8175], ["N", 0.1673, 0.7295, 0.3877], ["O", 0.8367, 0.973, 0.5948], ["Mg", 0.1317, 0.6275, 0.252], ["Mg", 0.5152, 0.3087, 0.169], ["N", 0.2656, 0.4711, 0.8477], ["O", 0.8475, 0.4483, 0.5599], ["O", 0.4972, 0.6902, 0.6805], ["O", 0.4471, 0.227, 0.74], ["N", 0.0182, 0.0405, 0.2553], ["O", 0.4008, 0.7238, 0.2455], ["Mg", 0.6847, 0.0298, 0.5081], ["O", 0.2887, 0.9396, 0.1006], ["Mg", 0.4699, 0.5454, 0.603], ["O", 0.3872, 0.8104, 0.5033], ["Mg", 0.997, 0.926, 0.6425], ["O", 0.3019, 0.5879, 0.5746], ["Mg", 0.7638, 0.8344, 0.6741], ["Mg", 0.3439, 0.6525, 0.4098], ["Mg", 0.6364, 0.0526, 0.0681], ["O", 0.7088, 0.7952, 0.8416], ["N", 0.8955, 0.3284, 0.253], ["Mg", 0.2213, 0.5089, 0.6923], ["N", 0.2877, 0.994, 0.3437], ["O", 0.5299, 0.0663, 0.4216], ["Mg", 0.1388, 0.0739, 0.3731], ["O", 0.3688, 0.2175, 0.2048], ["O", 0.4099, 0.2924, 0.4663], ["Mg", 0.7137, 0.4719, 0.8866], ["Mg", 0.0405, 0.4312, 0.1497], ["Mg", 0.2856, 0.2609, 0.0558], ["O", 0.0862, 0.0466, 0.7246], ["O", 0.8851, 0.8171, 0.3142], ["Mg", 0.6066, 0.9355, 0.8507], ["Mg", 0.568, 0.2324, 0.4596], ["O", 0.7717, 0.9552, 0.098], ["Mg", 0.6166, 0.969, 0.3089], ["O", 0.7541, 0.5726, 0.3539], ["Mg", 0.3425, 0.1744, 0.3686], ["O", 0.2108, 0.208, 0.9147], ["Mg", 0.2409, 0.9869, 0.6926], ["Mg", 0.5134, 0.0853, 0.6546], ["Mg", 0.4889, 0.8087, 0.1146], ["Mg", 0.2484, 0.3897, 0.4656], ["Mg", 0.7526, 0.0739, 0.7091], ["N", 0.9137, 0.2013, 0.0078], ["O", 0.9366, 0.7862, 0.7261], ["O", 0.9717, 0.5714, 0.215], ["O", 0.8565, 0.1986, 0.7228], ["Mg", 0.8554, 0.9729, 0.2425], ["O", 0.9638, 0.2214, 0.5216], ["O", 0.0991, 0.7956, 0.1726], ["O", 0.5698, 0.5467, 0.8949], ["O", 0.6193, 0.3278, 0.3289], ["O", 0.5222, 0.6011, 0.4452], ["O", 0.1984, 0.8261, 0.6597], ["Mg", 0.7746, 0.7398, 0.4083], ["Mg", 0.2115, 0.8588, 0.4899], ["O", 0.8446, 0.5557, 0.8195], ["Mg", 0.5722, 0.2372, 0.9516], ["Mg", 0.3456, 0.2341, 0.608], ["Mg", 0.8544, 0.7209, 0.8583], ["Mg", 0.1208, 0.9664, 0.1343], ["Mg", 0.0155, 0.4082, 0.5931], ["O", 0.0631, 0.4546, 0.4344], ["Mg", 0.7369, 0.7997, 0.0442], ["N", 0.6559, 0.1822, 0.5986], ["Mg", 0.5932, 0.3081, 0.7041], ["N", 0.7642, 0.0615, 0.3567], ["O", 0.739, 0.0521, 0.8805], ["N", 0.3157, 0.4849, 0.3397], ["Mg", 0.0556, 0.794, 0.0017], ["O", 0.352, 0.0636, 0.5946], ["O", 0.6266, 0.8195, 0.3919], ["O", 0.2943, 0.0081, 0.8436], ["N", 0.0568, 0.5682, 0.6665], ["O", 0.7503, 0.693, 0.5728], ["Mg", 0.697, 0.5272, 0.5129], ["Mg", 0.5539, 0.7562, 0.5323], ["Mg", 0.0956, 0.7226, 0.749], ["O", 0.507, 0.0791, 0.9432], ["Mg", 0.8064, 0.2792, 0.5862], ["Mg", 0.5654, 0.7017, 0.8306], ["O", 0.6264, 0.7146, 0.138], ["Mg", 0.7506, 0.22, 0.2939], ["Mg", 0.8807, 0.0254, 0.9867], ["Mg", 0.5669, 0.6833, 0.2975], ["N", 0.8939, 0.7281, 0.0214], ["O", 0.1846, 0.2454, 0.3762], ["O", 0.6172, 0.9513, 0.6735], ["Mg", 0.8787, 0.6025, 0.6518], ["Mg", 0.5668, 0.5785, 0.0599], ["Mg", 0.9938, 0.1888, 0.1657], ["Mg", 0.9125, 0.0582, 0.4574]]}, "structure_after_r2scan": {"lattice_angstrom": [[11.467, -0.065, -0.13], [-0.065, 11.614, 0.101], [-0.13, 0.101, 12.061]], "sites_fractional": [["O", 0.4317, 0.3016, 0.9983], ["O", 0.0433, 0.97, 0.9809], ["O", 0.2216, 0.3429, 0.628], ["Mg", 0.8636, 0.5541, 0.9987], ["O", 0.19, 0.5061, 0.1505], ["Mg", 0.3378, 0.713, 0.9346], ["Mg", 0.1496, 0.0515, 0.8831], ["O", 0.6157, 0.4559, 0.6524], ["O", 0.6759, 0.3172, 0.851], ["Mg", 0.3426, 0.7412, 0.6403], ["Mg", 0.9004, 0.4893, 0.3706], ["Mg", 0.0536, 0.2918, 0.9615], ["Mg", 0.0118, 0.1905, 0.6808], ["O", 0.6508, 0.2241, 0.1207], ["Mg", 0.9747, 0.7054, 0.1818], ["Mg", 0.3942, 0.9655, 0.9681], ["O", 0.1293, 0.2825, 0.1245], ["Mg", 0.1878, 0.5426, 0.9892], ["Mg", 0.2074, 0.3249, 0.7937], ["Mg", 0.359, 0.5592, 0.1885], ["Mg", 0.3825, 0.166, 0.873], ["O", 0.1666, 0.7145, 0.9112], ["Mg", 0.8161, 0.2229, 0.8638], ["O", 0.7411, 0.4729, 0.0823], ["Mg", 0.4144, 0.464, 0.926], ["Mg", 0.4022, 0.9638, 0.4545], ["O", 0.0388, 0.3342, 0.771], ["O", 0.5253, 0.4815, 0.204], ["Mg", 0.258, 0.8078, 0.2664], ["O", 0.0538, 0.9534, 0.4776], ["O", 0.0128, 0.4651, 0.9829], ["O", 0.383, 0.5888, 0.0332], ["Mg", 0.6988, 0.4623, 0.2446], ["N", 0.4782, 0.8191, 0.9453], ["Mg", 0.2401, 0.3502, 0.2409], ["O", 0.5167, 0.9583, 0.1703], ["Mg", 0.1241, 0.6157, 0.5183], ["Mg", 0.0388, 0.8641, 0.326], ["Mg", 0.8, 0.3149, 0.0897], ["Mg", 0.4765, 0.4347, 0.3718], ["Mg", 0.0202, 0.2933, 0.3862], ["Mg", 0.377, 0.0402, 0.2118], ["Mg", 0.0032, 0.4887, 0.8189], ["N", 0.1566, 0.7215, 0.3881], ["O", 0.838, 0.9773, 0.5939], ["Mg", 0.1465, 0.5654, 0.3033], ["Mg", 0.508, 0.3106, 0.1662], ["N", 0.2599, 0.4782, 0.8492], ["O", 0.848, 0.4442, 0.5382], ["O", 0.4967, 0.6942, 0.6829], ["O", 0.4483, 0.2165, 0.7358], ["N", 0.0132, 0.0417, 0.2507], ["O", 0.4022, 0.7172, 0.2498], ["Mg", 0.6871, 0.0201, 0.5066], ["O", 0.2825, 0.0398, 0.0731], ["Mg", 0.4772, 0.5456, 0.613], ["O", 0.3836, 0.8047, 0.4976], ["Mg", 0.0005, 0.9257, 0.6389], ["O", 0.3023, 0.5857, 0.5758], ["Mg", 0.7548, 0.8386, 0.665], ["Mg", 0.3505, 0.6457, 0.4177], ["Mg", 0.6258, 0.0567, 0.0906], ["O", 0.7015, 0.8052, 0.8173], ["N", 0.8934, 0.3238, 0.2552], ["Mg", 0.2234, 0.5095, 0.6939], ["N", 0.2724, 0.9738, 0.3357], ["O", 0.4997, 0.0781, 0.3834], ["Mg", 0.1361, 0.0726, 0.3677], ["O", 0.367, 0.2268, 0.2162], ["O", 0.4147, 0.2985, 0.4747], ["Mg", 0.6855, 0.4821, 0.808], ["Mg", 0.0285, 0.4336, 0.1485], ["Mg", 0.2771, 0.2153, 0.0653], ["O", 0.0881, 0.0483, 0.7225], ["O", 0.877, 0.8087, 0.2752], ["Mg", 0.6295, 0.937, 0.8911], ["Mg", 0.5658, 0.2203, 0.4516], ["O", 0.7641, 0.9593, 0.0909], ["Mg", 0.6048, 0.9632, 0.3105], ["O", 0.7459, 0.5767, 0.356], ["Mg", 0.348, 0.1781, 0.3746], ["O", 0.2068, 0.2113, 0.9109], ["Mg", 0.2446, 0.9892, 0.6902], ["Mg", 0.5088, 0.0683, 0.655], ["Mg", 0.4944, 0.7955, 0.1176], ["Mg", 0.2443, 0.3896, 0.4677], ["Mg", 0.7659, 0.0811, 0.7011], ["N", 0.9058, 0.2077, 0.0088], ["O", 0.9375, 0.7898, 0.7294], ["O", 0.9843, 0.5581, 0.2464], ["O", 0.8534, 0.2189, 0.7126], ["Mg", 0.8497, 0.9791, 0.2364], ["O", 0.9611, 0.2135, 0.5164], ["O", 0.1161, 0.8141, 0.163], ["O", 0.5682, 0.5521, 0.8972], ["O", 0.6248, 0.3285, 0.3403], ["O", 0.5256, 0.5845, 0.4561], ["O", 0.1962, 0.8279, 0.6542], ["Mg", 0.7792, 0.7419, 0.397], ["Mg", 0.2033, 0.8572, 0.4836], ["O", 0.8412, 0.566, 0.821], ["Mg", 0.5843, 0.2423, 0.9607], ["Mg", 0.345, 0.2315, 0.6084], ["Mg", 0.8477, 0.7426, 0.8648], ["Mg", 0.1262, 0.985, 0.1309], ["Mg", 0.0119, 0.4155, 0.599], ["O", 0.0722, 0.4555, 0.4456], ["Mg", 0.7694, 0.7901, 0.1136], ["N", 0.6496, 0.1715, 0.5916], ["Mg", 0.5969, 0.2935, 0.7025], ["N", 0.7559, 0.055, 0.3551], ["O", 0.7602, 0.049, 0.8586], ["N", 0.3085, 0.4851, 0.3415], ["Mg", 0.0603, 0.8031, 0.0014], ["O", 0.3486, 0.0611, 0.58], ["O", 0.6238, 0.8141, 0.3879], ["O", 0.31, 0.0148, 0.8343], ["N", 0.0565, 0.575, 0.6705], ["O", 0.7604, 0.6998, 0.5645], ["Mg", 0.6983, 0.5354, 0.5164], ["Mg", 0.5563, 0.7733, 0.5383], ["Mg", 0.1, 0.7272, 0.7558], ["O", 0.5299, 0.0787, 0.9483], ["Mg", 0.8041, 0.2784, 0.5691], ["Mg", 0.5598, 0.7119, 0.8335], ["O", 0.6309, 0.7038, 0.1508], ["Mg", 0.747, 0.2185, 0.2914], ["Mg", 0.8804, 0.0315, 0.9834], ["Mg", 0.5715, 0.6707, 0.3051], ["N", 0.9005, 0.7227, 0.025], ["O", 0.1852, 0.2419, 0.3777], ["O", 0.5977, 0.926, 0.6142], ["Mg", 0.8864, 0.6304, 0.6614], ["Mg", 0.5867, 0.5667, 0.0614], ["Mg", 0.987, 0.1924, 0.1674], ["Mg", 0.9114, 0.0569, 0.4537]]}, "run_times": ["r²SCAN and HSE06 on the channel's crystal in our DFT code (4 atoms): 11 s on 16 vCPUs (Intel Xeon).", "melt, quench and vibrations of the glass with PET-MAD, 6 runs (136 atoms): 2,658 to 3,147 s each on 4 vCPUs (AMD EPYC).", "r²SCAN relaxation of the glass in our DFT code, 6 runs (136 atoms): 67 to 724 s each on 16 vCPUs (AMD EPYC, Intel Xeon).", "levels of the glass in our DFT code, once with HSE06 and twice with dielectric-dependent PBE0, 6 runs (136 atoms): 313 to 885 s each on 16 vCPUs (AMD EPYC, Intel Xeon).", "melt and quench of the insulator on the channel with PET-MAD, 10 runs (321 atoms): 1,213 to 1,875 s each on 16 vCPUs (AMD EPYC).", "r²SCAN relaxation of the stack in our DFT code, 10 runs (411 atoms): 348 to 1,313 s each on 16 vCPUs (AMD EPYC, Intel Xeon)."]}